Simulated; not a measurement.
{"formula": "Fr2NaMo3F12", "space_group": "R-3m", "property": "band gap", "method": {"name": "HSE06, without phonons or spin–orbit coupling", "program": "dft", "known_error": "In our one test on a magnet of a 4d or 5d metal HSE06's gap was about 2 eV wider than the measured one, and in 44 magnetic insulators of 3d metals it missed by 0.7 eV on average."}, "notes": ["The least direct gap is taken within one spin.", "Excitations within a partly filled d shell can absorb light far below this gap.", "Spin–orbit coupling, which is left out, may change this gap.", "An atomic sphere holds only a third to three quarters of a 4d or 5d ion's spin.", "Coordinates of k are in the reciprocal axes of the conventional cell.", "The remaining notes are on the crystal's structure and ground state.", "Nearly all the compounds of Fr from which the hull is built are copies of like elements' compounds, so a missing competing phase is likelier than usual.", "The gap in r²SCAN+U may be too narrow, but a U on Mo or W can also open a gap in a crystal that is really a metal.", "r²SCAN+U can choose the wrong magnetic order, or give one to a crystal that really has none."], "caution": "The crystal's structure or ground state is in some doubt; see the notes after the results.", "values": {"band_gap_eV": 3.48, "gap_type": "between opposite spins", "valence_top_at": "zone-boundary point k = (0, 0, 1.5)", "conduction_bottom_at": "Γ", "least_direct_gap_eV": 3.76, "least_direct_gap_at": "Γ", "band_gap_with_spin_orbit_eV": null, "sizes_of_the_largest_moments_within_atomic_spheres_μB": {"Mo": 1.7}}, "structure": {"cell": {"a": 7.737, "c": 19.25}, "sites": [["Fr", "6c", 0, 0, 0.369], ["Na", "3a", 0, 0, 0], ["Mo", "9d", 0.5, 0, 0.5], ["F", "18h", 0.1337, 0.8663, 0.1844], ["F", "18h", 0.1442, 0.8558, 0.9373]], "relaxed_in": "r²SCAN+U (U = 2.7 eV on Mo)", "starting_structure": "a guess, made by putting other elements into another crystal's structure, with its cell estimated from like compounds, by learned potentials and a fit to DFT's volumes"}, "ground_state": {"method": "r²SCAN+U", "program": "dft", "energy_above_hull_meV_per_atom": 2, "band_gap_eV": 3.63, "band_gap_with_spin_orbit_eV": 3.59, "magnetic_order": "ferromagnetic", "kind_of_order_is_decided_in_this_method": false}, "notes_on_the_results": {"notes": ["The valence top is in the majority spin, and the conduction bottom in the other.", "HSE06 with spin–orbit coupling isn't set up here for magnets. The change that the coupling makes in r²SCAN+U would leave a gap of 3.44 eV, but what it does to this partly filled shell there needn't hold in HSE06.", "The remaining notes are on the crystal's structure and ground state.", "The magnetic order is undecided, since the lowest states are too close to rank with confidence."]}, "run_times": {"this_property": ["HSE06 single point with band energies (18 atoms, 16 k-points, bands at 3 k-points, spin-polarised): 44 s on 32 vCPUs (Intel Xeon).", "PBEsol+U single point (18 atoms, 2×2×2 k-mesh, spin-polarised): 17 s on 4 vCPUs (Intel Xeon).", "HSE06 single point (18 atoms, 16 k-points, spin-polarised): 25 s on 16 vCPUs (AMD EPYC).", "Together these used 31 vCPU-minutes."]}}